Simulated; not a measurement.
{"formula": "Ag3RuF7", "space_group": "Cm", "property": "spin–orbit splittings at the band edges", "method": {"name": "r²SCAN with spin–orbit coupling", "program": "dft", "known_error": "In our tests on 11 semiconductors with no atom heavier than tellurium, r²SCAN's split-off energies were typically 5% under the measured ones (in Carrier and Wei, arXiv:cond-mat/0403409), while its gaps are usually too narrow, and its spin splittings have had only one test against measurement (Sakano et al., arXiv:1205.3005)."}, "notes": ["The bands, and so the gap, were made self-consistent with spin–orbit coupling, with no atom moved.", "Coordinates of k are in the reciprocal axes of the conventional cell.", "The remaining notes are on the crystal's structure and ground state.", "r²SCAN puts Cu's and Ag's filled d levels too high, so such a compound's gap is typically 1 to 2 eV too narrow, and can close."], "caution": "Some of these results are doubtful; see the notes after them.", "values": {"r²SCAN_gap_without_the_coupling_eV": 0.96, "r²SCAN_gap_with_the_coupling_eV": 0.95, "valence_top_at": "near k = (1, 0, −0.42)", "conduction_bottom_at": "near k = (0.92, 0, −0.5)", "valence_spin_splitting_meV": 18, "valence_spin_splitting_coefficient_α_eV_Å": 0.11, "conduction_spin_splitting_meV": 22, "conduction_spin_splitting_coefficient_α_eV_Å": 0.16}, "structure": {"cell": {"a": 7.731, "b": 7.372, "c": 6.245, "beta": 121.63}, "sites": [["Ag", "2a", 0, 0, 0], ["Ag", "4b", 0.002, 0.2347, 0.4359], ["Ru", "2a", 0.4604, 0, 0.923], ["F", "2a", 0.1583, 0, 0.7362], ["F", "2a", 0.3723, 0, 0.1783], ["F", "2a", 0.6384, 0, 0.7887], ["F", "4b", 0.1398, 0.3135, 0.1646], ["F", "4b", 0.3644, 0.2241, 0.7075]], "relaxed_in": "r²SCAN", "starting_structure": "a calculated one from the Alexandria database"}, "ground_state": {"method": "r²SCAN", "program": "dft", "energy_above_hull_meV_per_atom": 74, "magnetic_order": "none"}, "notes_on_the_results": {"notes": ["r²SCAN's gap with the coupling, 0.95 eV, is well under HSE06's with spin–orbit coupling, 2.58, which can make the spin splittings many times too large.", "Without the coupling, neither edge is a threefold level that lies clear of the other bands, so no split-off energy is given.", "Spins at the valence edge: the band's two branches lie 18 meV apart. The edge lies 0.098 Å⁻¹ from the zone-boundary point k = (1, 0, −0.5), where time reversal makes them meet, and 5.9 meV higher than the band there. Near that point they part by 2αk, with a linear coefficient α of 0.11 eV Å roughly across [3 0 1] and next to nothing along it. The spins mix Rashba's pattern with Dresselhaus's. Their component along any one axis makes up at most 89% of their squared length, with each direction of k weighted by its splitting squared. But the spin–orbit field that splits the branches keeps less to one axis than the spins do, since they follow it more fully along some axes than along others. The field's share, which is the largest α² over the sum of α² along α's three principal axes, is 52%, and counts as the overall share. Rashba's pattern makes up 32% of the spins' squared length, with the same weights.", "Spins at the conduction edge: the band's two branches lie 22 meV apart. The edge lies 0.080 Å⁻¹ from the zone-boundary point k = (1, 0, −0.5), where time reversal makes them meet, and 5.0 meV lower than the band there. Near that point they part by 2αk, with a linear coefficient α of 0.16 eV Å along [1 0 1] and next to nothing across it. The spins keep mostly to one axis, along [0 1 0]. Their component along it makes up 98% of their squared length, with each direction of k weighted by its splitting squared. Rashba's pattern makes up 45% of the spins' squared length, with the same weights."]}, "run_times": {"this_property": ["r²SCAN+SOC single point with band energies (11 atoms, 100 k-points, with a search for the band edges over many further k-points): 27 s on 16 vCPUs (AMD EPYC)."]}}